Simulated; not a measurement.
{"material": "amorphous SiO₂/largely crystalline HfO₂ with an oxide layer of Sm", "family": "dipole layers between amorphous silica and largely crystalline hafnia", "design": {"dopant": "Sm", "codopant": null, "share": 50}, "added_cations_1e14_per_cm2": {"Sm": 7.26}, "method": "Learned potentials made this structure. NEP89 quenched the two films, and PET-MAD relaxed them, and then, with every mass set to 25 u, melted the middle of the stack at 5000 K, held it at 3200 K for 4.5 ps, cooled it to 1400 K in 9 ps and then to 100 K, and relaxed it. r²SCAN in our DFT code at 500 eV (PAW, Γ point, dipole correction) then relaxed it for up to 12 steps, towards 0.12 eV/Å. Atoms tagged 0 stayed where the potentials put them, and those tagged 2 moved as one body. The undoped stacks' and crystalline oxides' values were calculated beforehand in our DFT code, with the same PAW files. A threshold shift is the vacuum step of a blank, which is the same stack with a layer of HfO₂, less this stack's. The learned potential is poor for open 4f shells, so it melted Y in place of Sm, and only the DFT relaxation tells the two apart. There Sm is trivalent, with its 4f electrons held in the core, so their levels are left out of the gap.", "check_against_measurements": "This method missed its check: for six elements, differences between mean shifts were 0.32 V off, where 0.25 was allowed and predicting no change gives 0.44. That supports a large change's direction, and not its size. The other quantities are unchecked. No measured shift was compared for Sm.", "limits": "There is no silicon channel, gate metal or fixed charge, and the layer was put at the interface by hand. The potentials have no explicit long-range electrostatics. PET-MAD's energies favour large dipoles more than r²SCAN's do, so it probably exaggerates differences between layers. The slab's free faces can set its gap. The melt's height is fixed by an assumed volume for each oxide, which the added thickness mostly repeats.", "note": "This is one small glass. Its step scatters from glass to glass by 0.6 to 1.2 V, depending on the layer, so only the mean of many is a prediction. A state's shares are as our DFT code divides it among the atoms, and another division would give other shares.", "caution": "Some of these results are doubtful; see the notes after them.", "zero_of_the_shifts": "The blank only adds HfO₂ to HfO₂, which should shift nothing, yet its vacuum step lies 0.26 ± 0.05 V from that of the stack with no layer, for an unknown cause. So the zero of these shifts is unsure by about that much, and those from the blank were mostly more negative than the measured ones.", "threshold_shift_of_all_cells_V": {"mean": -0.612, "standard_error": 0.08, "cells": 127, "mean_from_the_stack_with_no_layer": -0.344}, "r2SCAN": {"vacuum_step_hafnia_less_silica_eV": 0.411, "slab_gap_eV": 3.754, "highest_filled_state_shares": {"Si": 0.0, "O": 0.95, "Hf": 0.04, "Sm": 0.0}, "lowest_empty_state_shares": {"Si": 0.08, "O": 0.6, "Hf": 0.24, "Sm": 0.08}, "threshold_shift_V": -1.884, "largest_force_left_eV_per_angstrom": 0.554, "dopants": {"Sm": {"effective_coordination_number": 4.99, "oxygen_bond_angstrom": 2.3, "share_of_its_oxygens_on_Si": 0.44, "share_of_its_oxygens_on_Hf": 0.59}}, "Si_O_Si_bridges": 42, "oxygens_on_one_Si": 12, "O_O_bonds": 0}, "structure_from_the_learned_potentials": {"cell_angstrom": [10.5, 10.5, 29.0], "elements": "Si Si O O O O O Si O O Si O O O Si O O O Si O O Si Si O O O O Si O O O O Si O Si O Si O Si O O O O O Si O Si Si Si O O Si Si O O O O O O Si O O O O O Si O Si Si O Si O O O O Hf O Hf Hf Hf O O O O O O Hf Hf Hf O O O Hf Hf Hf O O O O O Hf O O O O Hf Hf O O Hf O Hf O O O Hf Hf O O O Hf Hf O O Hf O Hf Hf O Hf O Hf O O O O O O O O O O O O O O O O O Sm Sm O Sm Sm O O O O Sm O Sm Sm Sm O", "tags": "00011101010000001100100100011011000111101101111110000000010110110001011022212212211211211212211211212222111122221212121212111122212211111111222211111111111111111111", "positions_angstrom": [[7.484, 8.54, 6.014], [7.099, 0.85, 6.002], [1.597, 6.34, 5.672], [5.418, 1.579, 12.253], [0.816, 8.788, 12.346], [7.165, 2.509, 10.53], [4.735, 9.194, 8.68], [8.352, 2.01, 11.549], [6.748, 2.186, 5.136], [8.438, 0.388, 11.408], [2.865, 2.581, 6.139], [6.34, 3.605, 7.247], [8.898, 7.745, 6.061], [1.711, 3.65, 5.702], [1.023, 4.974, 6.313], [5.766, 0.5, 6.902], [2.842, 5.568, 12.392], [6.91, 6.326, 11.828], [5.43, 6.338, 5.778], [4.28, 2.982, 5.499], [5.464, 4.103, 11.743], [6.027, 9.98, 8.153], [9.657, 0.68, 7.833], [8.504, 7.851, 13.304], [5.428, 6.012, 7.393], [2.886, 7.628, 7.628], [1.308, 4.886, 7.915], [3.013, 5.73, 10.827], [1.705, 6.432, 10.069], [9.919, 5.189, 6.121], [6.696, 10.412, 9.586], [6.181, 8.804, 12.383], [6.574, 5.019, 8.029], [10.076, 2.051, 8.627], [5.82, 3.424, 5.706], [1.68, 2.595, 10.0], [6.46, 8.857, 16.743], [3.35, 4.476, 9.799], [2.198, 9.248, 11.754], [6.456, 7.503, 5.348], [4.464, 2.197, 9.922], [10.266, 4.613, 9.751], [7.07, 8.876, 7.562], [2.624, 0.321, 12.048], [5.831, 5.538, 10.958], [6.451, 4.935, 9.6], [7.456, 7.862, 12.123], [5.612, 2.604, 11.029], [8.206, 9.895, 10.154], [3.097, 2.569, 7.738], [2.08, 8.963, 5.542], [1.762, 10.338, 6.373], [2.645, 7.499, 6.024], [8.332, 1.097, 7.022], [2.472, 10.2, 7.816], [7.482, 9.965, 5.202], [10.321, 6.966, 8.072], [2.638, 9.046, 10.105], [4.007, 6.961, 5.334], [0.618, 5.829, 9.029], [9.82, 2.572, 11.179], [2.395, 1.121, 5.618], [9.301, 10.079, 8.973], [4.524, 6.464, 10.682], [0.201, 0.15, 6.702], [9.241, 6.435, 6.951], [7.943, 5.784, 7.642], [0.107, 2.997, 9.836], [3.154, 8.936, 8.55], [8.126, 8.385, 10.68], [3.109, 2.964, 9.316], [5.884, 4.93, 5.05], [5.518, 4.145, 21.934], [5.52, 7.645, 21.927], [8.046, 0.651, 22.128], [8.167, 6.404, 18.706], [8.043, 7.65, 22.125], [4.261, 0.645, 23.511], [2.2, 0.712, 19.43], [9.511, 4.147, 23.523], [2.791, 7.642, 22.118], [3.076, 10.002, 18.078], [1.561, 5.879, 20.298], [0.271, 0.658, 21.93], [4.35, 5.608, 20.105], [0.419, 0.661, 18.39], [4.263, 4.143, 23.516], [6.098, 0.658, 19.477], [2.218, 8.764, 16.681], [5.551, 2.397, 23.891], [5.852, 2.239, 17.912], [0.267, 4.145, 21.94], [9.512, 7.648, 23.512], [9.306, 2.155, 14.672], [7.774, 2.661, 17.591], [3.112, 2.391, 23.946], [1.549, 9.383, 20.295], [6.7, 2.541, 20.247], [0.303, 9.4, 23.874], [2.811, 7.234, 15.578], [1.68, 9.396, 22.407], [0.269, 7.644, 21.929], [2.795, 0.648, 22.12], [3.113, 9.393, 23.932], [6.908, 6.161, 20.17], [9.367, 10.028, 17.625], [5.005, 3.598, 19.663], [5.269, 5.228, 14.648], [8.362, 5.903, 23.944], [9.515, 0.649, 23.514], [5.522, 0.655, 21.932], [1.676, 2.395, 22.42], [4.49, 4.42, 17.864], [5.551, 9.396, 23.878], [6.279, 9.293, 20.217], [6.928, 5.898, 22.416], [0.273, 4.162, 19.852], [8.043, 4.148, 22.137], [7.494, 4.89, 17.597], [3.113, 5.898, 23.942], [5.339, 7.416, 19.785], [6.93, 9.4, 22.415], [1.486, 2.536, 20.269], [9.67, 5.91, 19.826], [0.618, 2.512, 17.296], [4.15, 1.706, 19.721], [4.26, 7.642, 23.506], [1.675, 5.892, 22.419], [8.364, 9.398, 23.943], [0.478, 7.685, 19.819], [0.302, 5.9, 23.89], [6.927, 2.399, 22.422], [1.161, 4.332, 18.037], [7.955, 9.342, 16.293], [5.706, 10.095, 17.496], [4.251, 7.36, 18.127], [1.443, 7.511, 18.134], [6.748, 7.654, 17.933], [2.451, 1.996, 17.636], [10.245, 0.653, 13.891], [8.364, 2.398, 23.95], [5.551, 5.896, 23.883], [0.303, 2.395, 23.893], [2.792, 4.144, 22.134], [0.589, 2.88, 15.241], [0.239, 9.157, 16.247], [7.938, 0.727, 18.591], [5.651, 8.004, 15.638], [4.077, 2.163, 14.787], [3.996, 6.92, 13.847], [5.808, 3.223, 14.07], [7.484, 2.876, 15.571], [2.176, 1.329, 14.003], [5.581, 5.925, 16.66], [3.502, 8.534, 12.431], [9.496, 3.177, 18.616], [9.307, 1.466, 16.563], [8.037, 2.518, 13.047], [2.816, 5.765, 18.442], [9.309, 8.323, 18.813], [10.062, 9.008, 14.088], [4.832, 10.069, 11.46], [4.155, 1.08, 16.732], [2.679, 10.33, 15.383]]}, "structure_after_r2SCAN": {"cell_angstrom": [10.5, 10.5, 29.0], "elements": "Si Si O O O O O Si O O Si O O O Si O O O Si O O Si Si O O O O Si O O O O Si O Si O Si O Si O O O O O Si O Si Si Si O O Si Si O O O O O O Si O O O O O Si O Si Si O Si O O O O Hf O Hf Hf Hf O O O O O O Hf Hf Hf O O O Hf Hf Hf O O O O O Hf O O O O Hf Hf O O Hf O Hf O O O Hf Hf O O O Hf Hf O O Hf O Hf Hf O Hf O Hf O O O O O O O O O O O O O O O O O Sm Sm O Sm Sm O O O O Sm O Sm Sm Sm O", "tags": "00011101010000001100100100011011000111101101111110000000010110110001011022212212211211211212211211212222111122221212121212111122212211111111222211111111111111111111", "positions_angstrom": [[7.484, 8.54, 6.014], [7.099, 0.85, 6.002], [1.597, 6.34, 5.672], [5.349, 1.466, 12.159], [0.613, 8.665, 11.97], [7.153, 2.465, 10.523], [4.735, 9.194, 8.68], [8.33, 1.964, 11.557], [6.748, 2.186, 5.136], [8.449, 0.355, 11.372], [2.865, 2.581, 6.139], [6.34, 3.605, 7.247], [8.898, 7.745, 6.061], [1.711, 3.65, 5.702], [1.023, 4.974, 6.313], [5.766, 0.5, 6.902], [2.707, 5.377, 12.311], [6.908, 6.214, 11.805], [5.43, 6.338, 5.778], [4.28, 2.982, 5.499], [5.4, 4.016, 11.698], [6.027, 9.98, 8.153], [9.657, 0.68, 7.833], [8.464, 7.661, 13.301], [5.428, 6.012, 7.393], [2.886, 7.628, 7.628], [1.308, 4.886, 7.915], [2.984, 5.675, 10.792], [1.706, 6.421, 10.032], [9.919, 5.189, 6.121], [6.706, 10.408, 9.564], [6.088, 8.625, 12.483], [6.574, 5.019, 8.029], [10.076, 2.051, 8.627], [5.82, 3.424, 5.706], [1.668, 2.619, 9.998], [5.918, 8.393, 16.939], [3.369, 4.486, 9.706], [2.059, 9.171, 11.65], [6.456, 7.503, 5.348], [4.44, 2.166, 9.871], [10.245, 4.603, 9.737], [7.07, 8.876, 7.562], [2.445, 0.229, 11.975], [5.79, 5.459, 10.969], [6.417, 4.908, 9.586], [7.395, 7.756, 12.143], [5.589, 2.535, 10.984], [8.2, 9.854, 10.146], [3.097, 2.569, 7.738], [2.08, 8.963, 5.542], [1.762, 10.338, 6.373], [2.645, 7.499, 6.024], [8.332, 1.097, 7.022], [2.472, 10.2, 7.816], [7.482, 9.965, 5.202], [10.321, 6.966, 8.072], [2.659, 8.987, 10.066], [4.007, 6.961, 5.334], [0.604, 5.818, 9.03], [9.791, 2.562, 11.19], [2.395, 1.121, 5.618], [9.289, 10.049, 8.949], [4.496, 6.418, 10.735], [0.201, 0.15, 6.702], [9.241, 6.435, 6.951], [7.943, 5.784, 7.642], [0.088, 2.991, 9.854], [3.154, 8.936, 8.55], [8.011, 8.36, 10.692], [3.099, 2.962, 9.306], [5.884, 4.93, 5.05], [4.956, 3.598, 22.019], [4.959, 7.099, 22.012], [7.484, 0.105, 22.213], [7.682, 5.93, 18.856], [7.481, 7.103, 22.21], [3.7, 0.098, 23.596], [1.666, 0.217, 19.588], [8.95, 3.601, 23.608], [2.23, 7.095, 22.203], [2.6, 9.568, 18.185], [1.032, 5.334, 20.373], [-0.291, 0.111, 22.015], [3.843, 5.06, 20.142], [-0.074, 0.138, 18.533], [3.701, 3.596, 23.602], [5.618, 0.117, 19.608], [1.677, 8.393, 16.815], [4.99, 1.85, 23.976], [5.444, 1.774, 18.067], [-0.294, 3.598, 22.025], [8.95, 7.102, 23.597], [8.902, 1.588, 14.765], [7.337, 2.12, 17.694], [2.55, 1.844, 24.031], [1.045, 8.838, 20.375], [6.186, 2.001, 20.387], [-0.258, 8.853, 23.959], [1.953, 7.165, 15.223], [1.118, 8.849, 22.492], [-0.292, 7.097, 22.014], [2.234, 0.101, 22.206], [2.551, 8.846, 24.017], [6.358, 5.636, 20.25], [8.848, 9.512, 17.761], [4.539, 3.058, 19.753], [4.879, 4.908, 14.671], [7.8, 5.356, 24.03], [8.953, 0.102, 23.6], [4.961, 0.108, 22.017], [1.114, 1.848, 22.505], [4.023, 3.797, 17.893], [4.989, 8.849, 23.964], [5.765, 8.736, 20.316], [6.366, 5.351, 22.501], [-0.302, 3.624, 19.968], [7.481, 3.602, 22.222], [7.131, 4.369, 17.72], [2.551, 5.351, 24.028], [4.789, 6.886, 19.852], [6.368, 8.853, 22.5], [0.966, 2.037, 20.352], [9.135, 5.384, 19.981], [0.082, 1.97, 17.432], [3.662, 1.196, 19.784], [3.699, 7.096, 23.591], [1.114, 5.346, 22.504], [7.803, 8.852, 24.028], [0.0, 7.142, 19.905], [-0.26, 5.353, 23.976], [6.366, 1.852, 22.507], [0.459, 3.846, 18.085], [7.391, 8.873, 16.509], [5.168, 9.612, 17.708], [3.723, 6.821, 18.128], [0.944, 7.008, 18.182], [6.217, 7.145, 18.069], [1.919, 1.576, 17.797], [9.919, 0.156, 13.95], [7.802, 1.851, 24.035], [4.99, 5.35, 23.968], [-0.258, 1.848, 23.978], [2.23, 3.597, 22.219], [0.089, 2.419, 15.372], [-0.252, 8.763, 16.429], [7.446, 0.209, 18.734], [5.088, 7.622, 15.782], [3.742, 1.796, 14.818], [3.741, 6.796, 13.944], [5.508, 2.886, 14.085], [7.066, 2.351, 15.648], [1.764, 1.094, 14.03], [5.203, 5.335, 16.788], [3.294, 8.442, 12.432], [8.974, 2.545, 18.812], [8.835, 0.912, 16.67], [7.95, 2.365, 13.066], [2.268, 5.149, 18.472], [8.827, 7.776, 18.911], [10.307, 8.442, 14.079], [4.742, 9.905, 11.416], [3.699, 0.755, 16.873], [2.08, 9.996, 15.444]]}, "notes_on_the_results": {"known_limit": "Where our DFT code holds a lanthanide's 4f shell in the core, it uses pslibrary's PAW files with an added f projector. That projector was set by agreement with VASP, so a repeat in VASP isn't wholly independent. "}, "run_times": ["melt and quench of 2 cells with the learned potential PET-MAD, 64 runs (164 atoms): 2,172 to 5,386 s each on 4 vCPUs (AMD EPYC, Intel Xeon).", "r²SCAN relaxation in our DFT code, 128 runs (164 atoms): 154 to 1,190 s each on 16 vCPUs (AMD EPYC, Intel Xeon).", "HSE06 single point in our DFT code, 4 runs (164 atoms): 457 to 624 s each on 16 vCPUs (AMD EPYC)."]}